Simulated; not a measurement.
{"formula": "Rb2Na2BaSb2", "space_group": "R-3m", "property": "Bader charges", "method": {"name": "r²SCAN+rVV10, with Bader's analysis of the density", "program": "our DFT code", "known_error": "In our tests on over 100 crystals, our DFT code's and VASP's mean charges of an element differed by 0.01 e in the median, and by about 0.3 e at most, in perchlorates, where our DFT code's match a calculation with all the electrons."}, "notes": ["A Bader charge is not an oxidation state: in a salt it's usually smaller, and in an alloy it also counts how the atoms share the space.", "Our own script averages the atoms' charges, and gives any maximum of the density on a bond between two like atoms of a non-metal or metalloid to those atoms.", "The values leave out spin–orbit coupling.", "The remaining notes are on the crystal's structure and ground state.", "Without spin–orbit coupling, a narrow gap in r²SCAN+rVV10 of a compound of Sb, Te, Hg or Tl can be too wide as well as too narrow.", "With spin–orbit coupling a gap in r²SCAN+rVV10 is usually too narrow, so it needn't be nearer the real one than the gap without."], "values": {"mean_charges_e": {"Rb": 0.68, "Na": 0.77, "Ba": 1.23, "Sb": -2.07}, "mean_basin_volumes_Å3": {"Rb": 33.0, "Na": 11.5, "Ba": 31.5, "Sb": 67.3}}, "structure": {"cell": {"a": 5.499, "c": 29.662}, "sites": [["Rb", "6c", 0, 0, 0.1337], ["Na", "6c", 0, 0, 0.3885], ["Ba", "3a", 0, 0, 0], ["Sb", "6c", 0, 0, 0.2669]], "relaxed_in": "r²SCAN+rVV10", "starting_structure": "a calculated one from the Alexandria database"}, "ground_state": {"method": "r²SCAN+rVV10", "program": "our DFT code", "energy_above_hull_meV_per_atom": 24, "magnetic_order": "none"}, "run_times": {"this_property": ["Our DFT code, r²SCAN+rVV10 single point with Bader charges (7 atoms, 196 k-points): 13 s on 4 vCPUs (AMD EPYC)."]}}